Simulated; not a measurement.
{"formula": "Cs3Cd(NO3)I4", "space_group": "Pnma", "property": "effective masses", "method": {"name": "r²SCAN+rVV10 without spin–orbit coupling or phonons, as the bare bands' conductivity masses, averaged over each edge's carriers at 300 K", "program": "The DFT code and BoltzTraP2 26.3.1"}, "notes": ["A carrier's mass is the harmonic mean over directions.", "The distance to the next band is the least at one k-point, among the states within 0.1 eV of the edge.", "A density-of-states mass gives the effective density of states at 300 K, and can lie under the conductivity mass where a band isn't parabolic.", "Spin–orbit coupling on its heavy atoms can change the masses markedly.", "Coordinates of k are in the reciprocal axes of the conventional cell.", "The remaining notes are on the crystal's structure and ground state.", "The gap in r²SCAN+rVV10 is typically 20 to 30% too narrow, by our tests.", "With spin–orbit coupling a gap in r²SCAN+rVV10 is usually too narrow, so it needn't be nearer the real one than the gap without."], "caution": "Some of these results are doubtful; see the notes after them.", "values": {"electron_mass_mₑ": 7.5, "electron_masses_by_direction_mₑ": {"along a": 5.3, "along c": 9.0, "along b": 9.7}, "electron_density_of_states_mass_mₑ": 6.0, "effective_density_of_conduction_states_at_300_K_per_cm3": 3.6e+20, "conduction_bottom_at": "zone-boundary point k = (0, 0, 0.5)", "distance_to_the_next_conduction_band_eV": 0.0, "hole_mass_mₑ": 3.2, "hole_masses_by_direction_mₑ": {"along a": 1.9, "along b": 3.8, "along c": 6.2}, "hole_density_of_states_mass_mₑ": 2.9, "effective_density_of_valence_states_at_300_K_per_cm3": 1.2e+20, "valence_top_at": "Γ", "distance_to_the_next_valence_band_eV": 0.0}, "structure": {"cell": {"a": 10.009, "b": 11.747, "c": 14.175}, "sites": [["Cs", "4c", 0.0605, 0.25, 0.0569], ["Cs", "8d", 0.0949, 0.0113, 0.3185], ["Cd", "4c", 0.1744, 0.25, 0.598], ["N", "4c", 0.3135, 0.25, 0.2715], ["I", "4c", 0.1185, 0.25, 0.7902], ["I", "4c", 0.4434, 0.25, 0.0135], ["I", "8d", 0.1971, 0.5476, 0.0535], ["O", "4c", 0.1931, 0.25, 0.2463], ["O", "8d", 0.1274, 0.6573, 0.7849]], "relaxed_in": "r²SCAN+rVV10", "starting_structure": "a calculated one from the Materials Cloud three-dimensional crystals database, as copied in the data set Massive Atomic Diversity"}, "ground_state": {"method": "r²SCAN+rVV10", "program": "dft", "energy_above_hull_meV_per_atom": 0, "magnetic_order": "none"}, "notes_on_the_results": {"notes": ["Two bands meet at the conduction bottom, to within 5 meV.", "HSE06 puts the conduction bottom at Γ, so the electrons' masses may differ from these.", "The remaining notes are on the crystal's structure and ground state.", "The ground state's band edges weren't searched for again with spin–orbit coupling, so its gap with that may be too wide."], "on_the_method": {"known_error": "We have no test on bands as narrow as its electrons' and holes', whose masses depend strongly on the functional, and whose real carriers often hop as small polarons."}}, "run_times": {"this_property": ["r²SCAN+rVV10 single point with band energies, 7 runs (48 atoms, 8 k-points): from 24 s (bands at 1 k-point) to 4.8 min (bands at 320 k-points) on 16 vCPUs, summing to 16 min.", "BoltzTraP2, band interpolation and Boltzmann transport (48 atoms, 24 bands, 214 irreducible k-points): 7 s on 4 vCPUs (Intel Xeon).", "Together these used 4.4 vCPU-hours."]}}